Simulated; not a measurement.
{"formula": "BaAl2Si2O8", "space_group": "P-3", "property": "Seebeck coefficient against doping and temperature", "of": {"carriers": "holes"}, "method": {"name": "Boltzmann equation at a constant relaxation time, on HSE06's bands with spin–orbit coupling, as our own script fitted them to its levels and r²SCAN's", "program": "The DFT code and BoltzTraP2 26.3.1"}, "notes": ["BoltzTraP2 interpolated the bands from 135 k-points that symmetry leaves distinct, and misses further points near the edges by about 1 meV.", "Each mass is that of one parabolic band with as many holes and the same conductivity or Seebeck coefficient.", "The values without an axis are for grains of all orientations side by side.", "While one sign of carrier conducts, the coefficient depends on how the relaxation time changes with energy, and not on its length. The second set of values has scattering in proportion to the density of states, which in doped crystals missed measurements by more, nearly always falling short, and sometimes had the wrong sign.", "Doping only moves the Fermi level in the static crystal's bands, which is crude at 10²¹ per cm³. Phonon drag and polarons are left out, and whether the crystal can be so doped or so heated isn't calculated.", "The remaining notes are on the crystal's structure and ground state.", "The gap in r²SCAN is typically 20 to 30% too narrow, by our tests."], "caution": "Some of these results are doubtful; see the notes after them.", "structure": {"cell": {"a": 5.297, "c": 7.826}, "sites": [["Ba", "1a", 0, 0, 0], ["Al", "2d", "1/3", "2/3", 0.2953], ["Si", "2d", "1/3", "2/3", 0.7157], ["O", "2d", "1/3", "2/3", 0.5129], ["O", "6g", 0.0112, 0.4381, 0.7923]], "relaxed_in": "r²SCAN", "starting_structure": "a calculated one from the Materials Project"}, "values": {"net_doping_per_cm3": [1e+18, 1e+19, 1e+20, 1e+21], "seebeck_coefficient_microvolt_per_K": {"300 K": [792, 594, 396, 202], "600 K": [858, 660, 462, 264], "900 K": [898, 700, 502, 304]}, "seebeck_coefficient_with_scattering_by_density_of_states_microvolt_per_K": {"300 K": [719, 521, 325, 146], "600 K": [824, 626, 428, 235], "900 K": [885, 687, 488, 293]}, "seebeck_coefficient_by_axis_microvolt_per_K": {"a": {"300 K": [803, 605, 407, 216], "600 K": [879, 681, 483, 286], "900 K": [931, 733, 535, 338]}, "c": {"300 K": [789, 591, 393, 198], "600 K": [852, 654, 455, 257], "900 K": [886, 688, 489, 291]}}, "conductivity_over_relaxation_time_1e18_per_ohm_m_s": {"300 K": [0.0038, 0.038, 0.37, 3.4], "600 K": [0.0023, 0.023, 0.23, 2.2], "900 K": [0.0017, 0.017, 0.17, 1.7]}, "conductivity_over_relaxation_time_by_axis_1e18_per_ohm_m_s": {"a": {"300 K": [0.0012, 0.012, 0.12, 1.1], "600 K": [0.00084, 0.0084, 0.083, 0.81], "900 K": [0.00072, 0.0072, 0.071, 0.7]}, "c": {"300 K": [0.0089, 0.089, 0.88, 8.0], "600 K": [0.0052, 0.052, 0.52, 4.9], "900 K": [0.0038, 0.038, 0.37, 3.6]}}, "fermi_level_below_the_valence_band_top_eV": {"300 K": [-0.18, -0.12, -0.06, 0.01], "600 K": [-0.42, -0.3, -0.18, -0.06], "900 K": [-0.68, -0.5, -0.32, -0.14]}, "conductivity_mass_in_electron_masses": {"300 K": [7.4, 7.5, 7.5, 8.3], "600 K": [12, 12, 12, 13], "900 K": [16, 16, 16, 17]}, "seebeck_mass_in_electron_masses": {"300 K": [10, 10, 10, 9.8], "600 K": [8.4, 8.5, 8.4, 8.2], "900 K": [7.7, 7.7, 7.7, 7.6]}, "highest_power_factor_over_relaxation_time_1e10_W_per_m_K2_s": {"300 K": 14, "600 K": 15, "900 K": 15}, "doping_at_that_power_factor_per_cm3": {"300 K": 1e+21, "600 K": 1e+21, "900 K": 1e+21}, "seebeck_coefficient_at_that_power_factor_microvolt_per_K": {"300 K": 202, "600 K": 264, "900 K": 304}, "gap_of_these_bands_eV": 6.71}, "ground_state": {"method": "r²SCAN", "program": "dft", "energy_above_hull_meV_per_atom": 0, "magnetic_order": "none"}, "notes_on_the_results": {"notes": ["The holes are so heavy that they may hop rather than move in bands, which the calculation assumes.", "The bands are r²SCAN's, corrected by a fit to HSE06's own levels at 56 k-points. Near the edges the fit misses a point that is left out of it by about 1 meV, on average.", "The bands have a gap of 6.71 eV, against a gap of 5.58 eV in r²SCAN with spin–orbit coupling.", "Within 0.3 eV of their top, the valence bands have maxima at A (one valley), at A (one valley, 0.02 eV lower), at a point near k = (0.33, 0.33, 0.44) (2 valleys, 0.10 eV lower), at a point near k = (0.38, −0.25, 0.35) (one valley, 0.18 eV lower) and further off at other points. Here k is in the reciprocal axes of the conventional cell. Valleys with a barrier of under 15 meV between them count as one.", "The highest power factor is sought among the dopings of 10¹⁷ to 10²¹ per cm³ that give the coefficient the carriers' own sign, and leave the Fermi level within 0.5 eV of the gap. At 300, 600 and 900 K it is still rising at one of those limits."], "on_the_method": {"known_error": "In our only tests with gaps over 1 eV in r²SCAN, on three oxides and TiCoSb, whose gaps reach 2.2 eV, it fell short of all 14 measured coefficients, typically by a third."}}, "run_times": {"this_property": ["r²SCAN+SOC single point with band energies, 5 runs (13 atoms, 48 k-points): from 7 s (bands at 10 k-points) to 45 s (bands at 95 k-points) on 16 vCPUs, summing to 82 s.", "Gaussian-process model of a hybrid's correction to the bands, 3 runs: 1 to 2 s each on 4 vCPUs (AMD EPYC), summing to 5 s.", "HSE06+SOC single point with band energies, 2 runs (13 atoms, 24 k-points, light settings): 92 s (bands at 20 k-points) and 3.3 min (bands at 28 k-points) on 16 vCPUs (AMD EPYC).", "BoltzTraP2, band interpolation and Boltzmann transport (13 atoms, 9 bands, 135 irreducible k-points): 5 s on 4 vCPUs (AMD EPYC).", "BoltzTraP2, band interpolation and search for valleys (13 atoms, 9 bands, 135 irreducible k-points): 3 s on 4 vCPUs (AMD EPYC).", "Together these used 1.7 vCPU-hours."]}}